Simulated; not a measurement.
{"formula": "Nb5Ge3", "space_group": "I4/mcm", "property": "relaxed structure and ground state", "method": {"name": "PBE", "program": "VASP 6.6.1", "in_general": "The crystal is relaxed with density functional theory in VASP, a plane-wave PAW code, using PBE, a GGA functional, with spin. DFT starts from a learned potential's guess (PET-MAD or PET-OMat) where that lies near the starting structure, and from the starting structure too where the guess goes far. A few collinear magnetic orders are tried wherever a moment survives, and the relaxation keeps the starting symmetry unless such an order lowers it. All this is at 0 K, for perfectly ordered crystals, without zero-point energy, spin–orbit coupling, a Hubbard U or long-range dispersion forces. VASP gives the energies, forces and stresses, and our own optimiser moves the atoms and the cell, with the stress corrected for the finite cutoff."}, "structure": {"cell": {"a": 10.221, "c": 5.165}, "sites": [["Nb", "4b", 0, 0.5, 0.25], ["Nb", "16k", 0.0757, 0.2226, 0], ["Ge", "4a", 0, 0, 0.25], ["Ge", "8h", 0.1656, 0.6656, 0]], "relaxed_in": "PBE", "starting_structure": "a calculated one from the Materials Project", "before_relaxation": {"space_group": "I4/mcm", "cell": {"a": 10.213, "c": 5.162}, "sites": [["Nb", "4b", 0, 0.5, 0.25], ["Nb", "16k", 0.0757, 0.2223, 0], ["Ge", "4a", 0, 0, 0.25], ["Ge", "8h", 0.1652, 0.6652, 0]]}}, "values": {"volume_Å3_per_atom": 16.86, "density_g_per_cm3": 8.4, "formation_energy_eV_per_atom": -0.486, "band_gap_eV": 0.0, "magnetic_order": "none"}, "notes_on_the_results": {"notes": ["Relaxed Nb₅Ge₃: space group I4/mcm, 16 atoms in the primitive cell, 16.86 Å³ per atom, 8.40 g/cm³", "Neighbours: Nb1 has 10 Nb (2 at 2.58 and 8 at 3.21 Å) and 4 Ge at 2.72 Å. Nb2 has 6 Ge at 2.71 to 2.97 Å and 9 Nb at 2.92 to 3.40 Å. Ge1 has 2 Ge at 2.58 Å and 8 Nb at 2.73 Å. Ge2 has 10 Nb (2 at 2.71, 4 at 2.72 and 4 at 2.97 Å).", "Formation energy: −0.486 eV per atom, from bcc Nb (space group Im-3m) and Ge (space group Fd-3m).", "Magnetism: no moments. No lower state came from starting with parallel spins.", "Band gap (PBE): none, so it is a metal. The density of states at the Fermi level, averaged over about 0.1 eV, is 0.49 per eV per atom."]}, "run_times": {"this_calculation": ["VASP, PBE single point, 4 runs (16 atoms): from 49 s (81 k-points, light settings) to 2.7 min (81 k-points, spin-polarised, light settings) on 32 vCPUs (AMD EPYC), summing to 6.5 min.", "The learned potential PET-OMat, finite-difference Hessian to precondition DFT's relaxation, 2 runs (16 atoms): 12 s each on 4 vCPUs (AMD EPYC).", "VASP, PBE relaxation, 2 runs (16 atoms, 2 steps): 2.4 min (81 k-points) and 3.9 min (160 k-points) on 32 vCPUs (AMD EPYC).", "VASP, PBE single point with band energies (16 atoms, 160 k-points, bands at 51 k-points): 4.5 min on 32 vCPUs (AMD EPYC).", "Together these used 9.3 vCPU-hours."]}}